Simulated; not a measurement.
{"series": "the vacancy at site 95 in a stack of SiO₂ on Si(001) (model 3), and in stacks of the same bonding, by the stack's biaxial strain", "what_changes": "the stack's biaxial strain", "about": "These values are gathered from the members' own records, and the series may have further members that aren't given here. A pair of members is compared in the methods that have both. The methods disagree on it if two put it in opposite orders, each by more than any stated margin, and it's otherwise too close to tell if one is within that margin. Signs are counted likewise. A percentage is null where the mean size is within the margin. Agreement between methods doesn't show that they're right.", "quantities": [{"quantity": "the level +2/+1, in eV over the valence edge that each member names", "methods_and_checks": [{"for": ["-1.5%: a vacancy of Si, 2.1 Å into the Si from interface 1, squeezed Si(001) under SiO₂ (at Si95, which was bonded to four Si), from the valence edge of Si"], "about": "Plane-wave PAW DFT, with waves that fade out about a cutoff of 510 eV and end at 561, the one k-point (¼, ¼, ¼) and 0.01 eV of Gaussian smearing. The meta-GGA r²SCAN and the screened hybrid HSE06 each relaxed all the atoms, at a fixed lattice. Each cell is a periodic stack of 200 to 350 atoms or so, and a charge's images are corrected for in a model of layered dielectrics. Each charge has the lowest form that a search found near that site with the charge kept at the defect. Where a level lies outside the stack's gap, one of its charges is only metastable, and may lie several eV over a form that gives its carrier to the bands. A layer's band edges are calculated apart, in the same functional on a k-mesh, and lined up by the potential at its inner atoms. They are the bulk material's, and lack a thin layer's confinement, though a monolayer's are those of the lone sheet. A crystal's have r²SCAN's shift from spin–orbit coupling, which nothing else has, and a glass's lie in the tails of its bands. Against 10 measured levels of dangling bonds at Si and SiC under SiO₂, HSE06 was 0.58 eV off on average (28% of the gap). That failed our check, as it did no better between like cases than predicting no change. On Si its +1/0 levels were on average 0.31 eV too low (28%), and its 0/−1 levels 0.13 eV too high (12%). On SiC those of a C adatom over a second-layer C, which may not be the measured centre, were 2.01 eV too high (62%). Against 46 measured levels of main-group defects in bulk crystals, placed in the middle of such stacks' channels, HSE06 gave a value for 43, and was 0.13 eV off on average (7% of the gap). That missed our marks, but beat predicting no change between like cases. Against 24 measured levels of transition metals placed likewise, HSE06 was 0.18 eV off on average (13% of the gap). That passed our check. Against 9 measured levels in insulators, which are less surely assigned, HSE06 gave a value for 7, and was 0.54 eV off on average (8% of the insulator's calculated gap), mostly too low. That missed our marks, but beat predicting no change between like cases. Against 36 measured valence offsets at insulators, HSE06 was 0.73 eV off on average (36% of their size), mostly too low. That missed our marks, but beat predicting no change between like cases. HSE06's isotropic hyperfine couplings were a median of 22% from 9 measured ones. That missed our marks, but beat predicting no change between like cases. On SiO₂ on squeezed Si(001): The disorder of so small a cell leaves a built-in field of about 0.5 V/nm in the film, in HSE06, which shifts its levels with depth."}, {"for": ["0%: a vacancy of Si, 2.1 Å into the Si from interface 1, Si(001) under SiO₂ (at Si95, which was bonded to four Si), from the valence edge of Si"], "about": "Plane-wave PAW DFT, with waves that fade out about a cutoff of 510 eV and end at 561, the one k-point (¼, ¼, ¼) and 0.01 eV of Gaussian smearing. The meta-GGA r²SCAN and the screened hybrid HSE06 each relaxed all the atoms, at a fixed lattice. Each cell is a periodic stack of 200 to 350 atoms or so, and a charge's images are corrected for in a model of layered dielectrics. Each charge has the lowest form that a search found near that site with the charge kept at the defect. Where a level lies outside the stack's gap, one of its charges is only metastable, and may lie several eV over a form that gives its carrier to the bands. A layer's band edges are calculated apart, in the same functional on a k-mesh, and lined up by the potential at its inner atoms. They are the bulk material's, and lack a thin layer's confinement, though a monolayer's are those of the lone sheet. A crystal's have r²SCAN's shift from spin–orbit coupling, which nothing else has, and a glass's lie in the tails of its bands. Against 10 measured levels of dangling bonds at Si and SiC under SiO₂, HSE06 was 0.58 eV off on average (28% of the gap). That failed our check, as it did no better between like cases than predicting no change. On Si its +1/0 levels were on average 0.31 eV too low (28%), and its 0/−1 levels 0.13 eV too high (12%). On SiC those of a C adatom over a second-layer C, which may not be the measured centre, were 2.01 eV too high (62%). Against 46 measured levels of main-group defects in bulk crystals, placed in the middle of such stacks' channels, HSE06 gave a value for 43, and was 0.13 eV off on average (7% of the gap). That missed our marks, but beat predicting no change between like cases. Against 24 measured levels of transition metals placed likewise, HSE06 was 0.18 eV off on average (13% of the gap). That passed our check. Against 9 measured levels in insulators, which are less surely assigned, HSE06 gave a value for 7, and was 0.54 eV off on average (8% of the insulator's calculated gap), mostly too low. That missed our marks, but beat predicting no change between like cases. Against 36 measured valence offsets at insulators, HSE06 was 0.73 eV off on average (36% of their size), mostly too low. That missed our marks, but beat predicting no change between like cases. HSE06's isotropic hyperfine couplings were a median of 22% from 9 measured ones. That missed our marks, but beat predicting no change between like cases. On SiO₂ on Si(001) (model 3): The disorder of so small a cell leaves a built-in field of about 0.5 V/nm in the film, in HSE06, which shifts its levels with depth."}, {"for": ["+1.5%: a vacancy of Si, 2.1 Å into the Si from interface 1, stretched Si(001) under SiO₂ (at Si95, which was bonded to four Si), from the valence edge of Si"], "about": "Plane-wave PAW DFT, with waves that fade out about a cutoff of 510 eV and end at 561, the one k-point (¼, ¼, ¼) and 0.01 eV of Gaussian smearing. The meta-GGA r²SCAN and the screened hybrid HSE06 each relaxed all the atoms, at a fixed lattice. Each cell is a periodic stack of 200 to 350 atoms or so, and a charge's images are corrected for in a model of layered dielectrics. Each charge has the lowest form that a search found near that site with the charge kept at the defect. Where a level lies outside the stack's gap, one of its charges is only metastable, and may lie several eV over a form that gives its carrier to the bands. A layer's band edges are calculated apart, in the same functional on a k-mesh, and lined up by the potential at its inner atoms. They are the bulk material's, and lack a thin layer's confinement, though a monolayer's are those of the lone sheet. A crystal's have r²SCAN's shift from spin–orbit coupling, which nothing else has, and a glass's lie in the tails of its bands. Against 10 measured levels of dangling bonds at Si and SiC under SiO₂, HSE06 was 0.58 eV off on average (28% of the gap). That failed our check, as it did no better between like cases than predicting no change. On Si its +1/0 levels were on average 0.31 eV too low (28%), and its 0/−1 levels 0.13 eV too high (12%). On SiC those of a C adatom over a second-layer C, which may not be the measured centre, were 2.01 eV too high (62%). Against 46 measured levels of main-group defects in bulk crystals, placed in the middle of such stacks' channels, HSE06 gave a value for 43, and was 0.13 eV off on average (7% of the gap). That missed our marks, but beat predicting no change between like cases. Against 24 measured levels of transition metals placed likewise, HSE06 was 0.18 eV off on average (13% of the gap). That passed our check. Against 9 measured levels in insulators, which are less surely assigned, HSE06 gave a value for 7, and was 0.54 eV off on average (8% of the insulator's calculated gap), mostly too low. That missed our marks, but beat predicting no change between like cases. Against 36 measured valence offsets at insulators, HSE06 was 0.73 eV off on average (36% of their size), mostly too low. That missed our marks, but beat predicting no change between like cases. HSE06's isotropic hyperfine couplings were a median of 22% from 9 measured ones. That missed our marks, but beat predicting no change between like cases. On SiO₂ on stretched Si(001): The disorder of so small a cell leaves a built-in field of about 0.5 V/nm in the film, in HSE06, which shifts its levels with depth."}], "members": [{"member": "-1.5%: a vacancy of Si, 2.1 Å into the Si from interface 1, squeezed Si(001) under SiO₂ (at Si95, which was bonded to four Si), from the valence edge of Si", "note": "In charge +1 and 0 the atoms ended in different forms in HSE06 and r²SCAN, so part of their difference is one of structure. A cell of twice the area moves HSE06's energy of charge +2 by +0.25 eV, so the values aren't converged to better than that.", "HSE06": -0.14, "HISS": -0.16}, {"member": "0%: a vacancy of Si, 2.1 Å into the Si from interface 1, Si(001) under SiO₂ (at Si95, which was bonded to four Si), from the valence edge of Si", "note": "In HSE06's charge +2, +1, 0, −1 and −2 a neighbouring Si has moved into the vacant site and left its own, which makes another defect. In HSE06 these atoms have left their sites in the clean stack, by up to 2.6 Å: in charge +2, +1, 0 and −1, O208. The energies and levels of such a charge include that rearrangement. In HSE06's charge +2, +1, 0 and −1 the defect's rebonding has left Si99 short of a bond, about 4 Å away and 0.9 Å into the Si from interface 1, Si(001) under SiO₂. In charge +1 and −1 an unpaired electron is centred there. In HSE06's charge −2 the defect's rebonding has left Si82 short of a bond, about 5 Å away and 3.3 Å into the Si from interface 1, Si(001) under SiO₂. A carrier on such an atom counts as staying at the defect, but the place given and the model of the images don't follow it there. ", "HSE06": -0.1, "HISS": -0.02, "r²SCAN": -0.21}, {"member": "+1.5%: a vacancy of Si, 2.1 Å into the Si from interface 1, stretched Si(001) under SiO₂ (at Si95, which was bonded to four Si), from the valence edge of Si", "note": "In r²SCAN the search found a lower electronic state for charge −2, whose energy is given without a relaxation of its own. In HSE06's charge +2, +1, 0 and −1 a neighbouring Si has moved into the vacant site and left its own, which makes another defect. In HSE06 these atoms have left their sites in the clean stack, by up to 2.7 Å: in charge +2, +1, 0 and −1, O208. The energies and levels of such a charge include that rearrangement. In HSE06's charge +2, +1, 0 and −1 the defect's rebonding has left Si99 short of a bond, about 4 Å away and 0.9 Å into the Si from interface 1, stretched Si(001) under SiO₂. In charge +1 and −1 an unpaired electron is centred there. A carrier on such an atom counts as staying at the defect, but the place given and the model of the images don't follow it there. ", "HSE06": -0.2, "HISS": -0.12, "TASK": -0.61, "r²SCAN": -0.41}]}, {"quantity": "the level +1/0, in eV over the valence edge that each member names", "methods_and_checks": [{"for": ["-1.5%: a vacancy of Si, 2.1 Å into the Si from interface 1, squeezed Si(001) under SiO₂ (at Si95, which was bonded to four Si), from the valence edge of Si"], "about": "Plane-wave PAW DFT, with waves that fade out about a cutoff of 510 eV and end at 561, the one k-point (¼, ¼, ¼) and 0.01 eV of Gaussian smearing. The meta-GGA r²SCAN and the screened hybrid HSE06 each relaxed all the atoms, at a fixed lattice. Each cell is a periodic stack of 200 to 350 atoms or so, and a charge's images are corrected for in a model of layered dielectrics. Each charge has the lowest form that a search found near that site with the charge kept at the defect. Where a level lies outside the stack's gap, one of its charges is only metastable, and may lie several eV over a form that gives its carrier to the bands. A layer's band edges are calculated apart, in the same functional on a k-mesh, and lined up by the potential at its inner atoms. They are the bulk material's, and lack a thin layer's confinement, though a monolayer's are those of the lone sheet. A crystal's have r²SCAN's shift from spin–orbit coupling, which nothing else has, and a glass's lie in the tails of its bands. Against 10 measured levels of dangling bonds at Si and SiC under SiO₂, HSE06 was 0.58 eV off on average (28% of the gap). That failed our check, as it did no better between like cases than predicting no change. On Si its +1/0 levels were on average 0.31 eV too low (28%), and its 0/−1 levels 0.13 eV too high (12%). On SiC those of a C adatom over a second-layer C, which may not be the measured centre, were 2.01 eV too high (62%). Against 46 measured levels of main-group defects in bulk crystals, placed in the middle of such stacks' channels, HSE06 gave a value for 43, and was 0.13 eV off on average (7% of the gap). That missed our marks, but beat predicting no change between like cases. Against 24 measured levels of transition metals placed likewise, HSE06 was 0.18 eV off on average (13% of the gap). That passed our check. Against 9 measured levels in insulators, which are less surely assigned, HSE06 gave a value for 7, and was 0.54 eV off on average (8% of the insulator's calculated gap), mostly too low. That missed our marks, but beat predicting no change between like cases. Against 36 measured valence offsets at insulators, HSE06 was 0.73 eV off on average (36% of their size), mostly too low. That missed our marks, but beat predicting no change between like cases. HSE06's isotropic hyperfine couplings were a median of 22% from 9 measured ones. That missed our marks, but beat predicting no change between like cases. On SiO₂ on squeezed Si(001): The disorder of so small a cell leaves a built-in field of about 0.5 V/nm in the film, in HSE06, which shifts its levels with depth."}, {"for": ["0%: a vacancy of Si, 2.1 Å into the Si from interface 1, Si(001) under SiO₂ (at Si95, which was bonded to four Si), from the valence edge of Si"], "about": "Plane-wave PAW DFT, with waves that fade out about a cutoff of 510 eV and end at 561, the one k-point (¼, ¼, ¼) and 0.01 eV of Gaussian smearing. The meta-GGA r²SCAN and the screened hybrid HSE06 each relaxed all the atoms, at a fixed lattice. Each cell is a periodic stack of 200 to 350 atoms or so, and a charge's images are corrected for in a model of layered dielectrics. Each charge has the lowest form that a search found near that site with the charge kept at the defect. Where a level lies outside the stack's gap, one of its charges is only metastable, and may lie several eV over a form that gives its carrier to the bands. A layer's band edges are calculated apart, in the same functional on a k-mesh, and lined up by the potential at its inner atoms. They are the bulk material's, and lack a thin layer's confinement, though a monolayer's are those of the lone sheet. A crystal's have r²SCAN's shift from spin–orbit coupling, which nothing else has, and a glass's lie in the tails of its bands. Against 10 measured levels of dangling bonds at Si and SiC under SiO₂, HSE06 was 0.58 eV off on average (28% of the gap). That failed our check, as it did no better between like cases than predicting no change. On Si its +1/0 levels were on average 0.31 eV too low (28%), and its 0/−1 levels 0.13 eV too high (12%). On SiC those of a C adatom over a second-layer C, which may not be the measured centre, were 2.01 eV too high (62%). Against 46 measured levels of main-group defects in bulk crystals, placed in the middle of such stacks' channels, HSE06 gave a value for 43, and was 0.13 eV off on average (7% of the gap). That missed our marks, but beat predicting no change between like cases. Against 24 measured levels of transition metals placed likewise, HSE06 was 0.18 eV off on average (13% of the gap). That passed our check. Against 9 measured levels in insulators, which are less surely assigned, HSE06 gave a value for 7, and was 0.54 eV off on average (8% of the insulator's calculated gap), mostly too low. That missed our marks, but beat predicting no change between like cases. Against 36 measured valence offsets at insulators, HSE06 was 0.73 eV off on average (36% of their size), mostly too low. That missed our marks, but beat predicting no change between like cases. HSE06's isotropic hyperfine couplings were a median of 22% from 9 measured ones. That missed our marks, but beat predicting no change between like cases. On SiO₂ on Si(001) (model 3): The disorder of so small a cell leaves a built-in field of about 0.5 V/nm in the film, in HSE06, which shifts its levels with depth."}, {"for": ["+1.5%: a vacancy of Si, 2.1 Å into the Si from interface 1, stretched Si(001) under SiO₂ (at Si95, which was bonded to four Si), from the valence edge of Si"], "about": "Plane-wave PAW DFT, with waves that fade out about a cutoff of 510 eV and end at 561, the one k-point (¼, ¼, ¼) and 0.01 eV of Gaussian smearing. The meta-GGA r²SCAN and the screened hybrid HSE06 each relaxed all the atoms, at a fixed lattice. Each cell is a periodic stack of 200 to 350 atoms or so, and a charge's images are corrected for in a model of layered dielectrics. Each charge has the lowest form that a search found near that site with the charge kept at the defect. Where a level lies outside the stack's gap, one of its charges is only metastable, and may lie several eV over a form that gives its carrier to the bands. A layer's band edges are calculated apart, in the same functional on a k-mesh, and lined up by the potential at its inner atoms. They are the bulk material's, and lack a thin layer's confinement, though a monolayer's are those of the lone sheet. A crystal's have r²SCAN's shift from spin–orbit coupling, which nothing else has, and a glass's lie in the tails of its bands. Against 10 measured levels of dangling bonds at Si and SiC under SiO₂, HSE06 was 0.58 eV off on average (28% of the gap). That failed our check, as it did no better between like cases than predicting no change. On Si its +1/0 levels were on average 0.31 eV too low (28%), and its 0/−1 levels 0.13 eV too high (12%). On SiC those of a C adatom over a second-layer C, which may not be the measured centre, were 2.01 eV too high (62%). Against 46 measured levels of main-group defects in bulk crystals, placed in the middle of such stacks' channels, HSE06 gave a value for 43, and was 0.13 eV off on average (7% of the gap). That missed our marks, but beat predicting no change between like cases. Against 24 measured levels of transition metals placed likewise, HSE06 was 0.18 eV off on average (13% of the gap). That passed our check. Against 9 measured levels in insulators, which are less surely assigned, HSE06 gave a value for 7, and was 0.54 eV off on average (8% of the insulator's calculated gap), mostly too low. That missed our marks, but beat predicting no change between like cases. Against 36 measured valence offsets at insulators, HSE06 was 0.73 eV off on average (36% of their size), mostly too low. That missed our marks, but beat predicting no change between like cases. HSE06's isotropic hyperfine couplings were a median of 22% from 9 measured ones. That missed our marks, but beat predicting no change between like cases. On SiO₂ on stretched Si(001): The disorder of so small a cell leaves a built-in field of about 0.5 V/nm in the film, in HSE06, which shifts its levels with depth."}], "members": [{"member": "-1.5%: a vacancy of Si, 2.1 Å into the Si from interface 1, squeezed Si(001) under SiO₂ (at Si95, which was bonded to four Si), from the valence edge of Si", "note": "In charge +1 and 0 the atoms ended in different forms in HSE06 and r²SCAN, so part of their difference is one of structure. A cell of twice the area moves HSE06's energy of charge +2 by +0.25 eV, so the values aren't converged to better than that.", "HSE06": 0.37, "HISS": 0.63, "TASK": 0.16}, {"member": "0%: a vacancy of Si, 2.1 Å into the Si from interface 1, Si(001) under SiO₂ (at Si95, which was bonded to four Si), from the valence edge of Si", "note": "In HSE06's charge +2, +1, 0, −1 and −2 a neighbouring Si has moved into the vacant site and left its own, which makes another defect. In HSE06 these atoms have left their sites in the clean stack, by up to 2.6 Å: in charge +2, +1, 0 and −1, O208. The energies and levels of such a charge include that rearrangement. In HSE06's charge +2, +1, 0 and −1 the defect's rebonding has left Si99 short of a bond, about 4 Å away and 0.9 Å into the Si from interface 1, Si(001) under SiO₂. In charge +1 and −1 an unpaired electron is centred there. In HSE06's charge −2 the defect's rebonding has left Si82 short of a bond, about 5 Å away and 3.3 Å into the Si from interface 1, Si(001) under SiO₂. A carrier on such an atom counts as staying at the defect, but the place given and the model of the images don't follow it there. "}, {"member": "+1.5%: a vacancy of Si, 2.1 Å into the Si from interface 1, stretched Si(001) under SiO₂ (at Si95, which was bonded to four Si), from the valence edge of Si", "note": "In r²SCAN the search found a lower electronic state for charge −2, whose energy is given without a relaxation of its own. In HSE06's charge +2, +1, 0 and −1 a neighbouring Si has moved into the vacant site and left its own, which makes another defect. In HSE06 these atoms have left their sites in the clean stack, by up to 2.7 Å: in charge +2, +1, 0 and −1, O208. The energies and levels of such a charge include that rearrangement. In HSE06's charge +2, +1, 0 and −1 the defect's rebonding has left Si99 short of a bond, about 4 Å away and 0.9 Å into the Si from interface 1, stretched Si(001) under SiO₂. In charge +1 and −1 an unpaired electron is centred there. A carrier on such an atom counts as staying at the defect, but the place given and the model of the images don't follow it there. ", "HSE06": 0.47}]}, {"quantity": "the level 0/−1, in eV over the valence edge that each member names", "methods_and_checks": [{"for": ["-1.5%: a vacancy of Si, 2.1 Å into the Si from interface 1, squeezed Si(001) under SiO₂ (at Si95, which was bonded to four Si), from the valence edge of Si"], "about": "Plane-wave PAW DFT, with waves that fade out about a cutoff of 510 eV and end at 561, the one k-point (¼, ¼, ¼) and 0.01 eV of Gaussian smearing. The meta-GGA r²SCAN and the screened hybrid HSE06 each relaxed all the atoms, at a fixed lattice. Each cell is a periodic stack of 200 to 350 atoms or so, and a charge's images are corrected for in a model of layered dielectrics. Each charge has the lowest form that a search found near that site with the charge kept at the defect. Where a level lies outside the stack's gap, one of its charges is only metastable, and may lie several eV over a form that gives its carrier to the bands. A layer's band edges are calculated apart, in the same functional on a k-mesh, and lined up by the potential at its inner atoms. They are the bulk material's, and lack a thin layer's confinement, though a monolayer's are those of the lone sheet. A crystal's have r²SCAN's shift from spin–orbit coupling, which nothing else has, and a glass's lie in the tails of its bands. Against 10 measured levels of dangling bonds at Si and SiC under SiO₂, HSE06 was 0.58 eV off on average (28% of the gap). That failed our check, as it did no better between like cases than predicting no change. On Si its +1/0 levels were on average 0.31 eV too low (28%), and its 0/−1 levels 0.13 eV too high (12%). On SiC those of a C adatom over a second-layer C, which may not be the measured centre, were 2.01 eV too high (62%). Against 46 measured levels of main-group defects in bulk crystals, placed in the middle of such stacks' channels, HSE06 gave a value for 43, and was 0.13 eV off on average (7% of the gap). That missed our marks, but beat predicting no change between like cases. Against 24 measured levels of transition metals placed likewise, HSE06 was 0.18 eV off on average (13% of the gap). That passed our check. Against 9 measured levels in insulators, which are less surely assigned, HSE06 gave a value for 7, and was 0.54 eV off on average (8% of the insulator's calculated gap), mostly too low. That missed our marks, but beat predicting no change between like cases. Against 36 measured valence offsets at insulators, HSE06 was 0.73 eV off on average (36% of their size), mostly too low. That missed our marks, but beat predicting no change between like cases. HSE06's isotropic hyperfine couplings were a median of 22% from 9 measured ones. That missed our marks, but beat predicting no change between like cases. On SiO₂ on squeezed Si(001): The disorder of so small a cell leaves a built-in field of about 0.5 V/nm in the film, in HSE06, which shifts its levels with depth."}, {"for": ["0%: a vacancy of Si, 2.1 Å into the Si from interface 1, Si(001) under SiO₂ (at Si95, which was bonded to four Si), from the valence edge of Si"], "about": "Plane-wave PAW DFT, with waves that fade out about a cutoff of 510 eV and end at 561, the one k-point (¼, ¼, ¼) and 0.01 eV of Gaussian smearing. The meta-GGA r²SCAN and the screened hybrid HSE06 each relaxed all the atoms, at a fixed lattice. Each cell is a periodic stack of 200 to 350 atoms or so, and a charge's images are corrected for in a model of layered dielectrics. Each charge has the lowest form that a search found near that site with the charge kept at the defect. Where a level lies outside the stack's gap, one of its charges is only metastable, and may lie several eV over a form that gives its carrier to the bands. A layer's band edges are calculated apart, in the same functional on a k-mesh, and lined up by the potential at its inner atoms. They are the bulk material's, and lack a thin layer's confinement, though a monolayer's are those of the lone sheet. A crystal's have r²SCAN's shift from spin–orbit coupling, which nothing else has, and a glass's lie in the tails of its bands. Against 10 measured levels of dangling bonds at Si and SiC under SiO₂, HSE06 was 0.58 eV off on average (28% of the gap). That failed our check, as it did no better between like cases than predicting no change. On Si its +1/0 levels were on average 0.31 eV too low (28%), and its 0/−1 levels 0.13 eV too high (12%). On SiC those of a C adatom over a second-layer C, which may not be the measured centre, were 2.01 eV too high (62%). Against 46 measured levels of main-group defects in bulk crystals, placed in the middle of such stacks' channels, HSE06 gave a value for 43, and was 0.13 eV off on average (7% of the gap). That missed our marks, but beat predicting no change between like cases. Against 24 measured levels of transition metals placed likewise, HSE06 was 0.18 eV off on average (13% of the gap). That passed our check. Against 9 measured levels in insulators, which are less surely assigned, HSE06 gave a value for 7, and was 0.54 eV off on average (8% of the insulator's calculated gap), mostly too low. That missed our marks, but beat predicting no change between like cases. Against 36 measured valence offsets at insulators, HSE06 was 0.73 eV off on average (36% of their size), mostly too low. That missed our marks, but beat predicting no change between like cases. HSE06's isotropic hyperfine couplings were a median of 22% from 9 measured ones. That missed our marks, but beat predicting no change between like cases. On SiO₂ on Si(001) (model 3): The disorder of so small a cell leaves a built-in field of about 0.5 V/nm in the film, in HSE06, which shifts its levels with depth."}, {"for": ["+1.5%: a vacancy of Si, 2.1 Å into the Si from interface 1, stretched Si(001) under SiO₂ (at Si95, which was bonded to four Si), from the valence edge of Si"], "about": "Plane-wave PAW DFT, with waves that fade out about a cutoff of 510 eV and end at 561, the one k-point (¼, ¼, ¼) and 0.01 eV of Gaussian smearing. The meta-GGA r²SCAN and the screened hybrid HSE06 each relaxed all the atoms, at a fixed lattice. Each cell is a periodic stack of 200 to 350 atoms or so, and a charge's images are corrected for in a model of layered dielectrics. Each charge has the lowest form that a search found near that site with the charge kept at the defect. Where a level lies outside the stack's gap, one of its charges is only metastable, and may lie several eV over a form that gives its carrier to the bands. A layer's band edges are calculated apart, in the same functional on a k-mesh, and lined up by the potential at its inner atoms. They are the bulk material's, and lack a thin layer's confinement, though a monolayer's are those of the lone sheet. A crystal's have r²SCAN's shift from spin–orbit coupling, which nothing else has, and a glass's lie in the tails of its bands. Against 10 measured levels of dangling bonds at Si and SiC under SiO₂, HSE06 was 0.58 eV off on average (28% of the gap). That failed our check, as it did no better between like cases than predicting no change. On Si its +1/0 levels were on average 0.31 eV too low (28%), and its 0/−1 levels 0.13 eV too high (12%). On SiC those of a C adatom over a second-layer C, which may not be the measured centre, were 2.01 eV too high (62%). Against 46 measured levels of main-group defects in bulk crystals, placed in the middle of such stacks' channels, HSE06 gave a value for 43, and was 0.13 eV off on average (7% of the gap). That missed our marks, but beat predicting no change between like cases. Against 24 measured levels of transition metals placed likewise, HSE06 was 0.18 eV off on average (13% of the gap). That passed our check. Against 9 measured levels in insulators, which are less surely assigned, HSE06 gave a value for 7, and was 0.54 eV off on average (8% of the insulator's calculated gap), mostly too low. That missed our marks, but beat predicting no change between like cases. Against 36 measured valence offsets at insulators, HSE06 was 0.73 eV off on average (36% of their size), mostly too low. That missed our marks, but beat predicting no change between like cases. HSE06's isotropic hyperfine couplings were a median of 22% from 9 measured ones. That missed our marks, but beat predicting no change between like cases. On SiO₂ on stretched Si(001): The disorder of so small a cell leaves a built-in field of about 0.5 V/nm in the film, in HSE06, which shifts its levels with depth."}], "members": [{"member": "-1.5%: a vacancy of Si, 2.1 Å into the Si from interface 1, squeezed Si(001) under SiO₂ (at Si95, which was bonded to four Si), from the valence edge of Si", "note": "In charge +1 and 0 the atoms ended in different forms in HSE06 and r²SCAN, so part of their difference is one of structure. A cell of twice the area moves HSE06's energy of charge +2 by +0.25 eV, so the values aren't converged to better than that.", "HSE06": 0.62, "HISS": 0.88, "TASK": 0.25, "r²SCAN": 0.26}, {"member": "0%: a vacancy of Si, 2.1 Å into the Si from interface 1, Si(001) under SiO₂ (at Si95, which was bonded to four Si), from the valence edge of Si", "note": "In HSE06's charge +2, +1, 0, −1 and −2 a neighbouring Si has moved into the vacant site and left its own, which makes another defect. In HSE06 these atoms have left their sites in the clean stack, by up to 2.6 Å: in charge +2, +1, 0 and −1, O208. The energies and levels of such a charge include that rearrangement. In HSE06's charge +2, +1, 0 and −1 the defect's rebonding has left Si99 short of a bond, about 4 Å away and 0.9 Å into the Si from interface 1, Si(001) under SiO₂. In charge +1 and −1 an unpaired electron is centred there. In HSE06's charge −2 the defect's rebonding has left Si82 short of a bond, about 5 Å away and 3.3 Å into the Si from interface 1, Si(001) under SiO₂. A carrier on such an atom counts as staying at the defect, but the place given and the model of the images don't follow it there. ", "HSE06": 0.73, "HISS": 0.89, "TASK": 0.42, "r²SCAN": 0.44}, {"member": "+1.5%: a vacancy of Si, 2.1 Å into the Si from interface 1, stretched Si(001) under SiO₂ (at Si95, which was bonded to four Si), from the valence edge of Si", "note": "In r²SCAN the search found a lower electronic state for charge −2, whose energy is given without a relaxation of its own. In HSE06's charge +2, +1, 0 and −1 a neighbouring Si has moved into the vacant site and left its own, which makes another defect. In HSE06 these atoms have left their sites in the clean stack, by up to 2.7 Å: in charge +2, +1, 0 and −1, O208. The energies and levels of such a charge include that rearrangement. In HSE06's charge +2, +1, 0 and −1 the defect's rebonding has left Si99 short of a bond, about 4 Å away and 0.9 Å into the Si from interface 1, stretched Si(001) under SiO₂. In charge +1 and −1 an unpaired electron is centred there. A carrier on such an atom counts as staying at the defect, but the place given and the model of the images don't follow it there. ", "HSE06": 0.63, "HISS": 0.78, "r²SCAN": 0.34}]}, {"quantity": "the level −1/−2, in eV over the valence edge that each member names", "methods_and_checks": [{"for": ["-1.5%: a vacancy of Si, 2.1 Å into the Si from interface 1, squeezed Si(001) under SiO₂ (at Si95, which was bonded to four Si), from the valence edge of Si"], "about": "Plane-wave PAW DFT, with waves that fade out about a cutoff of 510 eV and end at 561, the one k-point (¼, ¼, ¼) and 0.01 eV of Gaussian smearing. The meta-GGA r²SCAN and the screened hybrid HSE06 each relaxed all the atoms, at a fixed lattice. Each cell is a periodic stack of 200 to 350 atoms or so, and a charge's images are corrected for in a model of layered dielectrics. Each charge has the lowest form that a search found near that site with the charge kept at the defect. Where a level lies outside the stack's gap, one of its charges is only metastable, and may lie several eV over a form that gives its carrier to the bands. A layer's band edges are calculated apart, in the same functional on a k-mesh, and lined up by the potential at its inner atoms. They are the bulk material's, and lack a thin layer's confinement, though a monolayer's are those of the lone sheet. A crystal's have r²SCAN's shift from spin–orbit coupling, which nothing else has, and a glass's lie in the tails of its bands. Against 10 measured levels of dangling bonds at Si and SiC under SiO₂, HSE06 was 0.58 eV off on average (28% of the gap). That failed our check, as it did no better between like cases than predicting no change. On Si its +1/0 levels were on average 0.31 eV too low (28%), and its 0/−1 levels 0.13 eV too high (12%). On SiC those of a C adatom over a second-layer C, which may not be the measured centre, were 2.01 eV too high (62%). Against 46 measured levels of main-group defects in bulk crystals, placed in the middle of such stacks' channels, HSE06 gave a value for 43, and was 0.13 eV off on average (7% of the gap). That missed our marks, but beat predicting no change between like cases. Against 24 measured levels of transition metals placed likewise, HSE06 was 0.18 eV off on average (13% of the gap). That passed our check. Against 9 measured levels in insulators, which are less surely assigned, HSE06 gave a value for 7, and was 0.54 eV off on average (8% of the insulator's calculated gap), mostly too low. That missed our marks, but beat predicting no change between like cases. Against 36 measured valence offsets at insulators, HSE06 was 0.73 eV off on average (36% of their size), mostly too low. That missed our marks, but beat predicting no change between like cases. HSE06's isotropic hyperfine couplings were a median of 22% from 9 measured ones. That missed our marks, but beat predicting no change between like cases. On SiO₂ on squeezed Si(001): The disorder of so small a cell leaves a built-in field of about 0.5 V/nm in the film, in HSE06, which shifts its levels with depth."}, {"for": ["0%: a vacancy of Si, 2.1 Å into the Si from interface 1, Si(001) under SiO₂ (at Si95, which was bonded to four Si), from the valence edge of Si"], "about": "Plane-wave PAW DFT, with waves that fade out about a cutoff of 510 eV and end at 561, the one k-point (¼, ¼, ¼) and 0.01 eV of Gaussian smearing. The meta-GGA r²SCAN and the screened hybrid HSE06 each relaxed all the atoms, at a fixed lattice. Each cell is a periodic stack of 200 to 350 atoms or so, and a charge's images are corrected for in a model of layered dielectrics. Each charge has the lowest form that a search found near that site with the charge kept at the defect. Where a level lies outside the stack's gap, one of its charges is only metastable, and may lie several eV over a form that gives its carrier to the bands. A layer's band edges are calculated apart, in the same functional on a k-mesh, and lined up by the potential at its inner atoms. They are the bulk material's, and lack a thin layer's confinement, though a monolayer's are those of the lone sheet. A crystal's have r²SCAN's shift from spin–orbit coupling, which nothing else has, and a glass's lie in the tails of its bands. Against 10 measured levels of dangling bonds at Si and SiC under SiO₂, HSE06 was 0.58 eV off on average (28% of the gap). That failed our check, as it did no better between like cases than predicting no change. On Si its +1/0 levels were on average 0.31 eV too low (28%), and its 0/−1 levels 0.13 eV too high (12%). On SiC those of a C adatom over a second-layer C, which may not be the measured centre, were 2.01 eV too high (62%). Against 46 measured levels of main-group defects in bulk crystals, placed in the middle of such stacks' channels, HSE06 gave a value for 43, and was 0.13 eV off on average (7% of the gap). That missed our marks, but beat predicting no change between like cases. Against 24 measured levels of transition metals placed likewise, HSE06 was 0.18 eV off on average (13% of the gap). That passed our check. Against 9 measured levels in insulators, which are less surely assigned, HSE06 gave a value for 7, and was 0.54 eV off on average (8% of the insulator's calculated gap), mostly too low. That missed our marks, but beat predicting no change between like cases. Against 36 measured valence offsets at insulators, HSE06 was 0.73 eV off on average (36% of their size), mostly too low. That missed our marks, but beat predicting no change between like cases. HSE06's isotropic hyperfine couplings were a median of 22% from 9 measured ones. That missed our marks, but beat predicting no change between like cases. On SiO₂ on Si(001) (model 3): The disorder of so small a cell leaves a built-in field of about 0.5 V/nm in the film, in HSE06, which shifts its levels with depth."}], "members": [{"member": "-1.5%: a vacancy of Si, 2.1 Å into the Si from interface 1, squeezed Si(001) under SiO₂ (at Si95, which was bonded to four Si), from the valence edge of Si", "note": "In charge +1 and 0 the atoms ended in different forms in HSE06 and r²SCAN, so part of their difference is one of structure. A cell of twice the area moves HSE06's energy of charge +2 by +0.25 eV, so the values aren't converged to better than that.", "HSE06": 0.94, "HISS": 1.29, "TASK": 0.74, "r²SCAN": 0.73}, {"member": "0%: a vacancy of Si, 2.1 Å into the Si from interface 1, Si(001) under SiO₂ (at Si95, which was bonded to four Si), from the valence edge of Si", "note": "In HSE06's charge +2, +1, 0, −1 and −2 a neighbouring Si has moved into the vacant site and left its own, which makes another defect. In HSE06 these atoms have left their sites in the clean stack, by up to 2.6 Å: in charge +2, +1, 0 and −1, O208. The energies and levels of such a charge include that rearrangement. In HSE06's charge +2, +1, 0 and −1 the defect's rebonding has left Si99 short of a bond, about 4 Å away and 0.9 Å into the Si from interface 1, Si(001) under SiO₂. In charge +1 and −1 an unpaired electron is centred there. In HSE06's charge −2 the defect's rebonding has left Si82 short of a bond, about 5 Å away and 3.3 Å into the Si from interface 1, Si(001) under SiO₂. A carrier on such an atom counts as staying at the defect, but the place given and the model of the images don't follow it there. ", "HSE06": 1.45, "HISS": 1.96, "TASK": 1.12, "r²SCAN": 1.18}], "agreement": {"margin": 0.05, "HISS against HSE06": {"on_each_member's_sign": {"agree": 2, "disagree": 0}, "on_each_pair's_order": {"agree": 1, "disagree": 0}, "mean_difference": 0.43, "mean_absolute_difference_as_percent_of_the_mean_size": 36.0, "mean_absolute_difference_in_changes_between_members_as_percent_of_their_mean_size": 31.4}, "TASK against HSE06": {"on_each_member's_sign": {"agree": 2, "disagree": 0}, "on_each_pair's_order": {"agree": 1, "disagree": 0}, "mean_difference": -0.265, "mean_absolute_difference_as_percent_of_the_mean_size": 22.2, "mean_absolute_difference_in_changes_between_members_as_percent_of_their_mean_size": 25.5}, "r²SCAN against HSE06": {"on_each_member's_sign": {"agree": 2, "disagree": 0}, "on_each_pair's_order": {"agree": 1, "disagree": 0}, "mean_difference": -0.24, "mean_absolute_difference_as_percent_of_the_mean_size": 20.1, "mean_absolute_difference_in_changes_between_members_as_percent_of_their_mean_size": 11.8}}}, {"quantity": "the formation energy of charge +2, in eV, with atoms exchanged with their elements and the Fermi level at the valence edge that each member names", "methods_and_checks": [{"for": ["-1.5%: a vacancy of Si, 2.1 Å into the Si from interface 1, squeezed Si(001) under SiO₂ (at Si95, which was bonded to four Si), from the valence edge of Si"], "about": "Plane-wave PAW DFT, with waves that fade out about a cutoff of 510 eV and end at 561, the one k-point (¼, ¼, ¼) and 0.01 eV of Gaussian smearing. The meta-GGA r²SCAN and the screened hybrid HSE06 each relaxed all the atoms, at a fixed lattice. Each cell is a periodic stack of 200 to 350 atoms or so, and a charge's images are corrected for in a model of layered dielectrics. Each charge has the lowest form that a search found near that site with the charge kept at the defect. Where a level lies outside the stack's gap, one of its charges is only metastable, and may lie several eV over a form that gives its carrier to the bands. A layer's band edges are calculated apart, in the same functional on a k-mesh, and lined up by the potential at its inner atoms. They are the bulk material's, and lack a thin layer's confinement, though a monolayer's are those of the lone sheet. A crystal's have r²SCAN's shift from spin–orbit coupling, which nothing else has, and a glass's lie in the tails of its bands. Against 10 measured levels of dangling bonds at Si and SiC under SiO₂, HSE06 was 0.58 eV off on average (28% of the gap). That failed our check, as it did no better between like cases than predicting no change. On Si its +1/0 levels were on average 0.31 eV too low (28%), and its 0/−1 levels 0.13 eV too high (12%). On SiC those of a C adatom over a second-layer C, which may not be the measured centre, were 2.01 eV too high (62%). Against 46 measured levels of main-group defects in bulk crystals, placed in the middle of such stacks' channels, HSE06 gave a value for 43, and was 0.13 eV off on average (7% of the gap). That missed our marks, but beat predicting no change between like cases. Against 24 measured levels of transition metals placed likewise, HSE06 was 0.18 eV off on average (13% of the gap). That passed our check. Against 9 measured levels in insulators, which are less surely assigned, HSE06 gave a value for 7, and was 0.54 eV off on average (8% of the insulator's calculated gap), mostly too low. That missed our marks, but beat predicting no change between like cases. Against 36 measured valence offsets at insulators, HSE06 was 0.73 eV off on average (36% of their size), mostly too low. That missed our marks, but beat predicting no change between like cases. HSE06's isotropic hyperfine couplings were a median of 22% from 9 measured ones. That missed our marks, but beat predicting no change between like cases. On SiO₂ on squeezed Si(001): The disorder of so small a cell leaves a built-in field of about 0.5 V/nm in the film, in HSE06, which shifts its levels with depth."}, {"for": ["0%: a vacancy of Si, 2.1 Å into the Si from interface 1, Si(001) under SiO₂ (at Si95, which was bonded to four Si), from the valence edge of Si"], "about": "Plane-wave PAW DFT, with waves that fade out about a cutoff of 510 eV and end at 561, the one k-point (¼, ¼, ¼) and 0.01 eV of Gaussian smearing. The meta-GGA r²SCAN and the screened hybrid HSE06 each relaxed all the atoms, at a fixed lattice. Each cell is a periodic stack of 200 to 350 atoms or so, and a charge's images are corrected for in a model of layered dielectrics. Each charge has the lowest form that a search found near that site with the charge kept at the defect. Where a level lies outside the stack's gap, one of its charges is only metastable, and may lie several eV over a form that gives its carrier to the bands. A layer's band edges are calculated apart, in the same functional on a k-mesh, and lined up by the potential at its inner atoms. They are the bulk material's, and lack a thin layer's confinement, though a monolayer's are those of the lone sheet. A crystal's have r²SCAN's shift from spin–orbit coupling, which nothing else has, and a glass's lie in the tails of its bands. Against 10 measured levels of dangling bonds at Si and SiC under SiO₂, HSE06 was 0.58 eV off on average (28% of the gap). That failed our check, as it did no better between like cases than predicting no change. On Si its +1/0 levels were on average 0.31 eV too low (28%), and its 0/−1 levels 0.13 eV too high (12%). On SiC those of a C adatom over a second-layer C, which may not be the measured centre, were 2.01 eV too high (62%). Against 46 measured levels of main-group defects in bulk crystals, placed in the middle of such stacks' channels, HSE06 gave a value for 43, and was 0.13 eV off on average (7% of the gap). That missed our marks, but beat predicting no change between like cases. Against 24 measured levels of transition metals placed likewise, HSE06 was 0.18 eV off on average (13% of the gap). That passed our check. Against 9 measured levels in insulators, which are less surely assigned, HSE06 gave a value for 7, and was 0.54 eV off on average (8% of the insulator's calculated gap), mostly too low. That missed our marks, but beat predicting no change between like cases. Against 36 measured valence offsets at insulators, HSE06 was 0.73 eV off on average (36% of their size), mostly too low. That missed our marks, but beat predicting no change between like cases. HSE06's isotropic hyperfine couplings were a median of 22% from 9 measured ones. That missed our marks, but beat predicting no change between like cases. On SiO₂ on Si(001) (model 3): The disorder of so small a cell leaves a built-in field of about 0.5 V/nm in the film, in HSE06, which shifts its levels with depth."}, {"for": ["+1.5%: a vacancy of Si, 2.1 Å into the Si from interface 1, stretched Si(001) under SiO₂ (at Si95, which was bonded to four Si), from the valence edge of Si"], "about": "Plane-wave PAW DFT, with waves that fade out about a cutoff of 510 eV and end at 561, the one k-point (¼, ¼, ¼) and 0.01 eV of Gaussian smearing. The meta-GGA r²SCAN and the screened hybrid HSE06 each relaxed all the atoms, at a fixed lattice. Each cell is a periodic stack of 200 to 350 atoms or so, and a charge's images are corrected for in a model of layered dielectrics. Each charge has the lowest form that a search found near that site with the charge kept at the defect. Where a level lies outside the stack's gap, one of its charges is only metastable, and may lie several eV over a form that gives its carrier to the bands. A layer's band edges are calculated apart, in the same functional on a k-mesh, and lined up by the potential at its inner atoms. They are the bulk material's, and lack a thin layer's confinement, though a monolayer's are those of the lone sheet. A crystal's have r²SCAN's shift from spin–orbit coupling, which nothing else has, and a glass's lie in the tails of its bands. Against 10 measured levels of dangling bonds at Si and SiC under SiO₂, HSE06 was 0.58 eV off on average (28% of the gap). That failed our check, as it did no better between like cases than predicting no change. On Si its +1/0 levels were on average 0.31 eV too low (28%), and its 0/−1 levels 0.13 eV too high (12%). On SiC those of a C adatom over a second-layer C, which may not be the measured centre, were 2.01 eV too high (62%). Against 46 measured levels of main-group defects in bulk crystals, placed in the middle of such stacks' channels, HSE06 gave a value for 43, and was 0.13 eV off on average (7% of the gap). That missed our marks, but beat predicting no change between like cases. Against 24 measured levels of transition metals placed likewise, HSE06 was 0.18 eV off on average (13% of the gap). That passed our check. Against 9 measured levels in insulators, which are less surely assigned, HSE06 gave a value for 7, and was 0.54 eV off on average (8% of the insulator's calculated gap), mostly too low. That missed our marks, but beat predicting no change between like cases. Against 36 measured valence offsets at insulators, HSE06 was 0.73 eV off on average (36% of their size), mostly too low. That missed our marks, but beat predicting no change between like cases. HSE06's isotropic hyperfine couplings were a median of 22% from 9 measured ones. That missed our marks, but beat predicting no change between like cases. On SiO₂ on stretched Si(001): The disorder of so small a cell leaves a built-in field of about 0.5 V/nm in the film, in HSE06, which shifts its levels with depth."}], "members": [{"member": "-1.5%: a vacancy of Si, 2.1 Å into the Si from interface 1, squeezed Si(001) under SiO₂ (at Si95, which was bonded to four Si), from the valence edge of Si", "note": "In charge +1 and 0 the atoms ended in different forms in HSE06 and r²SCAN, so part of their difference is one of structure. A cell of twice the area moves HSE06's energy of charge +2 by +0.25 eV, so the values aren't converged to better than that.", "HSE06": 1.9, "HISS": 1.97}, {"member": "0%: a vacancy of Si, 2.1 Å into the Si from interface 1, Si(001) under SiO₂ (at Si95, which was bonded to four Si), from the valence edge of Si", "note": "In HSE06's charge +2, +1, 0, −1 and −2 a neighbouring Si has moved into the vacant site and left its own, which makes another defect. In HSE06 these atoms have left their sites in the clean stack, by up to 2.6 Å: in charge +2, +1, 0 and −1, O208. The energies and levels of such a charge include that rearrangement. In HSE06's charge +2, +1, 0 and −1 the defect's rebonding has left Si99 short of a bond, about 4 Å away and 0.9 Å into the Si from interface 1, Si(001) under SiO₂. In charge +1 and −1 an unpaired electron is centred there. In HSE06's charge −2 the defect's rebonding has left Si82 short of a bond, about 5 Å away and 3.3 Å into the Si from interface 1, Si(001) under SiO₂. A carrier on such an atom counts as staying at the defect, but the place given and the model of the images don't follow it there. ", "HSE06": 1.68, "HISS": 1.53, "r²SCAN": 2.05}, {"member": "+1.5%: a vacancy of Si, 2.1 Å into the Si from interface 1, stretched Si(001) under SiO₂ (at Si95, which was bonded to four Si), from the valence edge of Si", "note": "In r²SCAN the search found a lower electronic state for charge −2, whose energy is given without a relaxation of its own. In HSE06's charge +2, +1, 0 and −1 a neighbouring Si has moved into the vacant site and left its own, which makes another defect. In HSE06 these atoms have left their sites in the clean stack, by up to 2.7 Å: in charge +2, +1, 0 and −1, O208. The energies and levels of such a charge include that rearrangement. In HSE06's charge +2, +1, 0 and −1 the defect's rebonding has left Si99 short of a bond, about 4 Å away and 0.9 Å into the Si from interface 1, stretched Si(001) under SiO₂. In charge +1 and −1 an unpaired electron is centred there. A carrier on such an atom counts as staying at the defect, but the place given and the model of the images don't follow it there. ", "HSE06": 1.85, "HISS": 1.7, "r²SCAN": 2.33}], "agreement": {"margin": 0.05, "all methods": {"on_each_member's_sign": {"agree": 3, "disagree": 0}, "on_each_pair's_order": {"agree": 2, "disagree": 0, "too_close_to_tell": 1}}, "HISS against HSE06": {"on_each_member's_sign": {"agree": 3, "disagree": 0}, "on_each_pair's_order": {"agree": 2, "disagree": 0, "too_close_to_tell": 1}, "mean_difference": -0.0767, "mean_absolute_difference_as_percent_of_the_mean_size": 6.8, "mean_absolute_difference_in_changes_between_members_as_percent_of_their_mean_size": 100.0}, "r²SCAN against HSE06": {"on_each_member's_sign": {"agree": 2, "disagree": 0}, "on_each_pair's_order": {"agree": 1, "disagree": 0}, "mean_difference": 0.425, "mean_absolute_difference_as_percent_of_the_mean_size": 24.1, "mean_absolute_difference_in_changes_between_members_as_percent_of_their_mean_size": 64.7}}}, {"quantity": "the formation energy of charge +1, in eV, with atoms exchanged with their elements and the Fermi level at the valence edge that each member names", "methods_and_checks": [{"for": ["-1.5%: a vacancy of Si, 2.1 Å into the Si from interface 1, squeezed Si(001) under SiO₂ (at Si95, which was bonded to four Si), from the valence edge of Si"], "about": "Plane-wave PAW DFT, with waves that fade out about a cutoff of 510 eV and end at 561, the one k-point (¼, ¼, ¼) and 0.01 eV of Gaussian smearing. The meta-GGA r²SCAN and the screened hybrid HSE06 each relaxed all the atoms, at a fixed lattice. Each cell is a periodic stack of 200 to 350 atoms or so, and a charge's images are corrected for in a model of layered dielectrics. Each charge has the lowest form that a search found near that site with the charge kept at the defect. Where a level lies outside the stack's gap, one of its charges is only metastable, and may lie several eV over a form that gives its carrier to the bands. A layer's band edges are calculated apart, in the same functional on a k-mesh, and lined up by the potential at its inner atoms. They are the bulk material's, and lack a thin layer's confinement, though a monolayer's are those of the lone sheet. A crystal's have r²SCAN's shift from spin–orbit coupling, which nothing else has, and a glass's lie in the tails of its bands. Against 10 measured levels of dangling bonds at Si and SiC under SiO₂, HSE06 was 0.58 eV off on average (28% of the gap). That failed our check, as it did no better between like cases than predicting no change. On Si its +1/0 levels were on average 0.31 eV too low (28%), and its 0/−1 levels 0.13 eV too high (12%). On SiC those of a C adatom over a second-layer C, which may not be the measured centre, were 2.01 eV too high (62%). Against 46 measured levels of main-group defects in bulk crystals, placed in the middle of such stacks' channels, HSE06 gave a value for 43, and was 0.13 eV off on average (7% of the gap). That missed our marks, but beat predicting no change between like cases. Against 24 measured levels of transition metals placed likewise, HSE06 was 0.18 eV off on average (13% of the gap). That passed our check. Against 9 measured levels in insulators, which are less surely assigned, HSE06 gave a value for 7, and was 0.54 eV off on average (8% of the insulator's calculated gap), mostly too low. That missed our marks, but beat predicting no change between like cases. Against 36 measured valence offsets at insulators, HSE06 was 0.73 eV off on average (36% of their size), mostly too low. That missed our marks, but beat predicting no change between like cases. HSE06's isotropic hyperfine couplings were a median of 22% from 9 measured ones. That missed our marks, but beat predicting no change between like cases. On SiO₂ on squeezed Si(001): The disorder of so small a cell leaves a built-in field of about 0.5 V/nm in the film, in HSE06, which shifts its levels with depth."}, {"for": ["0%: a vacancy of Si, 2.1 Å into the Si from interface 1, Si(001) under SiO₂ (at Si95, which was bonded to four Si), from the valence edge of Si"], "about": "Plane-wave PAW DFT, with waves that fade out about a cutoff of 510 eV and end at 561, the one k-point (¼, ¼, ¼) and 0.01 eV of Gaussian smearing. The meta-GGA r²SCAN and the screened hybrid HSE06 each relaxed all the atoms, at a fixed lattice. Each cell is a periodic stack of 200 to 350 atoms or so, and a charge's images are corrected for in a model of layered dielectrics. Each charge has the lowest form that a search found near that site with the charge kept at the defect. Where a level lies outside the stack's gap, one of its charges is only metastable, and may lie several eV over a form that gives its carrier to the bands. A layer's band edges are calculated apart, in the same functional on a k-mesh, and lined up by the potential at its inner atoms. They are the bulk material's, and lack a thin layer's confinement, though a monolayer's are those of the lone sheet. A crystal's have r²SCAN's shift from spin–orbit coupling, which nothing else has, and a glass's lie in the tails of its bands. Against 10 measured levels of dangling bonds at Si and SiC under SiO₂, HSE06 was 0.58 eV off on average (28% of the gap). That failed our check, as it did no better between like cases than predicting no change. On Si its +1/0 levels were on average 0.31 eV too low (28%), and its 0/−1 levels 0.13 eV too high (12%). On SiC those of a C adatom over a second-layer C, which may not be the measured centre, were 2.01 eV too high (62%). Against 46 measured levels of main-group defects in bulk crystals, placed in the middle of such stacks' channels, HSE06 gave a value for 43, and was 0.13 eV off on average (7% of the gap). That missed our marks, but beat predicting no change between like cases. Against 24 measured levels of transition metals placed likewise, HSE06 was 0.18 eV off on average (13% of the gap). That passed our check. Against 9 measured levels in insulators, which are less surely assigned, HSE06 gave a value for 7, and was 0.54 eV off on average (8% of the insulator's calculated gap), mostly too low. That missed our marks, but beat predicting no change between like cases. Against 36 measured valence offsets at insulators, HSE06 was 0.73 eV off on average (36% of their size), mostly too low. That missed our marks, but beat predicting no change between like cases. HSE06's isotropic hyperfine couplings were a median of 22% from 9 measured ones. That missed our marks, but beat predicting no change between like cases. On SiO₂ on Si(001) (model 3): The disorder of so small a cell leaves a built-in field of about 0.5 V/nm in the film, in HSE06, which shifts its levels with depth."}, {"for": ["+1.5%: a vacancy of Si, 2.1 Å into the Si from interface 1, stretched Si(001) under SiO₂ (at Si95, which was bonded to four Si), from the valence edge of Si"], "about": "Plane-wave PAW DFT, with waves that fade out about a cutoff of 510 eV and end at 561, the one k-point (¼, ¼, ¼) and 0.01 eV of Gaussian smearing. The meta-GGA r²SCAN and the screened hybrid HSE06 each relaxed all the atoms, at a fixed lattice. Each cell is a periodic stack of 200 to 350 atoms or so, and a charge's images are corrected for in a model of layered dielectrics. Each charge has the lowest form that a search found near that site with the charge kept at the defect. Where a level lies outside the stack's gap, one of its charges is only metastable, and may lie several eV over a form that gives its carrier to the bands. A layer's band edges are calculated apart, in the same functional on a k-mesh, and lined up by the potential at its inner atoms. They are the bulk material's, and lack a thin layer's confinement, though a monolayer's are those of the lone sheet. A crystal's have r²SCAN's shift from spin–orbit coupling, which nothing else has, and a glass's lie in the tails of its bands. Against 10 measured levels of dangling bonds at Si and SiC under SiO₂, HSE06 was 0.58 eV off on average (28% of the gap). That failed our check, as it did no better between like cases than predicting no change. On Si its +1/0 levels were on average 0.31 eV too low (28%), and its 0/−1 levels 0.13 eV too high (12%). On SiC those of a C adatom over a second-layer C, which may not be the measured centre, were 2.01 eV too high (62%). Against 46 measured levels of main-group defects in bulk crystals, placed in the middle of such stacks' channels, HSE06 gave a value for 43, and was 0.13 eV off on average (7% of the gap). That missed our marks, but beat predicting no change between like cases. Against 24 measured levels of transition metals placed likewise, HSE06 was 0.18 eV off on average (13% of the gap). That passed our check. Against 9 measured levels in insulators, which are less surely assigned, HSE06 gave a value for 7, and was 0.54 eV off on average (8% of the insulator's calculated gap), mostly too low. That missed our marks, but beat predicting no change between like cases. Against 36 measured valence offsets at insulators, HSE06 was 0.73 eV off on average (36% of their size), mostly too low. That missed our marks, but beat predicting no change between like cases. HSE06's isotropic hyperfine couplings were a median of 22% from 9 measured ones. That missed our marks, but beat predicting no change between like cases. On SiO₂ on stretched Si(001): The disorder of so small a cell leaves a built-in field of about 0.5 V/nm in the film, in HSE06, which shifts its levels with depth."}], "members": [{"member": "-1.5%: a vacancy of Si, 2.1 Å into the Si from interface 1, squeezed Si(001) under SiO₂ (at Si95, which was bonded to four Si), from the valence edge of Si", "note": "In charge +1 and 0 the atoms ended in different forms in HSE06 and r²SCAN, so part of their difference is one of structure. A cell of twice the area moves HSE06's energy of charge +2 by +0.25 eV, so the values aren't converged to better than that.", "HSE06": 1.76, "HISS": 1.81, "r²SCAN": 1.93}, {"member": "0%: a vacancy of Si, 2.1 Å into the Si from interface 1, Si(001) under SiO₂ (at Si95, which was bonded to four Si), from the valence edge of Si", "note": "In HSE06's charge +2, +1, 0, −1 and −2 a neighbouring Si has moved into the vacant site and left its own, which makes another defect. In HSE06 these atoms have left their sites in the clean stack, by up to 2.6 Å: in charge +2, +1, 0 and −1, O208. The energies and levels of such a charge include that rearrangement. In HSE06's charge +2, +1, 0 and −1 the defect's rebonding has left Si99 short of a bond, about 4 Å away and 0.9 Å into the Si from interface 1, Si(001) under SiO₂. In charge +1 and −1 an unpaired electron is centred there. In HSE06's charge −2 the defect's rebonding has left Si82 short of a bond, about 5 Å away and 3.3 Å into the Si from interface 1, Si(001) under SiO₂. A carrier on such an atom counts as staying at the defect, but the place given and the model of the images don't follow it there. ", "HSE06": 1.57, "HISS": 1.51, "r²SCAN": 1.83}, {"member": "+1.5%: a vacancy of Si, 2.1 Å into the Si from interface 1, stretched Si(001) under SiO₂ (at Si95, which was bonded to four Si), from the valence edge of Si", "note": "In r²SCAN the search found a lower electronic state for charge −2, whose energy is given without a relaxation of its own. In HSE06's charge +2, +1, 0 and −1 a neighbouring Si has moved into the vacant site and left its own, which makes another defect. In HSE06 these atoms have left their sites in the clean stack, by up to 2.7 Å: in charge +2, +1, 0 and −1, O208. The energies and levels of such a charge include that rearrangement. In HSE06's charge +2, +1, 0 and −1 the defect's rebonding has left Si99 short of a bond, about 4 Å away and 0.9 Å into the Si from interface 1, stretched Si(001) under SiO₂. In charge +1 and −1 an unpaired electron is centred there. A carrier on such an atom counts as staying at the defect, but the place given and the model of the images don't follow it there. ", "HSE06": 1.65, "HISS": 1.58, "r²SCAN": 1.92}], "agreement": {"margin": 0.05, "all methods": {"on_each_member's_sign": {"agree": 3, "disagree": 0}, "on_each_pair's_order": {"agree": 2, "disagree": 0, "too_close_to_tell": 1}}, "HISS against HSE06": {"on_each_member's_sign": {"agree": 3, "disagree": 0}, "on_each_pair's_order": {"agree": 3, "disagree": 0}, "mean_difference": -0.0267, "mean_absolute_difference_as_percent_of_the_mean_size": 3.6, "mean_absolute_difference_in_changes_between_members_as_percent_of_their_mean_size": 63.2}, "r²SCAN against HSE06": {"on_each_member's_sign": {"agree": 3, "disagree": 0}, "on_each_pair's_order": {"agree": 2, "disagree": 0, "too_close_to_tell": 1}, "mean_difference": 0.233, "mean_absolute_difference_as_percent_of_the_mean_size": 14.1, "mean_absolute_difference_in_changes_between_members_as_percent_of_their_mean_size": 52.6}}}, {"quantity": "the formation energy of charge 0, in eV, with atoms exchanged with their elements", "methods_and_checks": [{"for": ["-1.5%: a vacancy of Si, 2.1 Å into the Si from interface 1, squeezed Si(001) under SiO₂ (at Si95, which was bonded to four Si), from the valence edge of Si"], "about": "Plane-wave PAW DFT, with waves that fade out about a cutoff of 510 eV and end at 561, the one k-point (¼, ¼, ¼) and 0.01 eV of Gaussian smearing. The meta-GGA r²SCAN and the screened hybrid HSE06 each relaxed all the atoms, at a fixed lattice. Each cell is a periodic stack of 200 to 350 atoms or so, and a charge's images are corrected for in a model of layered dielectrics. Each charge has the lowest form that a search found near that site with the charge kept at the defect. Where a level lies outside the stack's gap, one of its charges is only metastable, and may lie several eV over a form that gives its carrier to the bands. A layer's band edges are calculated apart, in the same functional on a k-mesh, and lined up by the potential at its inner atoms. They are the bulk material's, and lack a thin layer's confinement, though a monolayer's are those of the lone sheet. A crystal's have r²SCAN's shift from spin–orbit coupling, which nothing else has, and a glass's lie in the tails of its bands. Against 10 measured levels of dangling bonds at Si and SiC under SiO₂, HSE06 was 0.58 eV off on average (28% of the gap). That failed our check, as it did no better between like cases than predicting no change. On Si its +1/0 levels were on average 0.31 eV too low (28%), and its 0/−1 levels 0.13 eV too high (12%). On SiC those of a C adatom over a second-layer C, which may not be the measured centre, were 2.01 eV too high (62%). Against 46 measured levels of main-group defects in bulk crystals, placed in the middle of such stacks' channels, HSE06 gave a value for 43, and was 0.13 eV off on average (7% of the gap). That missed our marks, but beat predicting no change between like cases. Against 24 measured levels of transition metals placed likewise, HSE06 was 0.18 eV off on average (13% of the gap). That passed our check. Against 9 measured levels in insulators, which are less surely assigned, HSE06 gave a value for 7, and was 0.54 eV off on average (8% of the insulator's calculated gap), mostly too low. That missed our marks, but beat predicting no change between like cases. Against 36 measured valence offsets at insulators, HSE06 was 0.73 eV off on average (36% of their size), mostly too low. That missed our marks, but beat predicting no change between like cases. HSE06's isotropic hyperfine couplings were a median of 22% from 9 measured ones. That missed our marks, but beat predicting no change between like cases. On SiO₂ on squeezed Si(001): The disorder of so small a cell leaves a built-in field of about 0.5 V/nm in the film, in HSE06, which shifts its levels with depth."}, {"for": ["0%: a vacancy of Si, 2.1 Å into the Si from interface 1, Si(001) under SiO₂ (at Si95, which was bonded to four Si), from the valence edge of Si"], "about": "Plane-wave PAW DFT, with waves that fade out about a cutoff of 510 eV and end at 561, the one k-point (¼, ¼, ¼) and 0.01 eV of Gaussian smearing. The meta-GGA r²SCAN and the screened hybrid HSE06 each relaxed all the atoms, at a fixed lattice. Each cell is a periodic stack of 200 to 350 atoms or so, and a charge's images are corrected for in a model of layered dielectrics. Each charge has the lowest form that a search found near that site with the charge kept at the defect. Where a level lies outside the stack's gap, one of its charges is only metastable, and may lie several eV over a form that gives its carrier to the bands. A layer's band edges are calculated apart, in the same functional on a k-mesh, and lined up by the potential at its inner atoms. They are the bulk material's, and lack a thin layer's confinement, though a monolayer's are those of the lone sheet. A crystal's have r²SCAN's shift from spin–orbit coupling, which nothing else has, and a glass's lie in the tails of its bands. Against 10 measured levels of dangling bonds at Si and SiC under SiO₂, HSE06 was 0.58 eV off on average (28% of the gap). That failed our check, as it did no better between like cases than predicting no change. On Si its +1/0 levels were on average 0.31 eV too low (28%), and its 0/−1 levels 0.13 eV too high (12%). On SiC those of a C adatom over a second-layer C, which may not be the measured centre, were 2.01 eV too high (62%). Against 46 measured levels of main-group defects in bulk crystals, placed in the middle of such stacks' channels, HSE06 gave a value for 43, and was 0.13 eV off on average (7% of the gap). That missed our marks, but beat predicting no change between like cases. Against 24 measured levels of transition metals placed likewise, HSE06 was 0.18 eV off on average (13% of the gap). That passed our check. Against 9 measured levels in insulators, which are less surely assigned, HSE06 gave a value for 7, and was 0.54 eV off on average (8% of the insulator's calculated gap), mostly too low. That missed our marks, but beat predicting no change between like cases. Against 36 measured valence offsets at insulators, HSE06 was 0.73 eV off on average (36% of their size), mostly too low. That missed our marks, but beat predicting no change between like cases. HSE06's isotropic hyperfine couplings were a median of 22% from 9 measured ones. That missed our marks, but beat predicting no change between like cases. On SiO₂ on Si(001) (model 3): The disorder of so small a cell leaves a built-in field of about 0.5 V/nm in the film, in HSE06, which shifts its levels with depth."}, {"for": ["+1.5%: a vacancy of Si, 2.1 Å into the Si from interface 1, stretched Si(001) under SiO₂ (at Si95, which was bonded to four Si), from the valence edge of Si"], "about": "Plane-wave PAW DFT, with waves that fade out about a cutoff of 510 eV and end at 561, the one k-point (¼, ¼, ¼) and 0.01 eV of Gaussian smearing. The meta-GGA r²SCAN and the screened hybrid HSE06 each relaxed all the atoms, at a fixed lattice. Each cell is a periodic stack of 200 to 350 atoms or so, and a charge's images are corrected for in a model of layered dielectrics. Each charge has the lowest form that a search found near that site with the charge kept at the defect. Where a level lies outside the stack's gap, one of its charges is only metastable, and may lie several eV over a form that gives its carrier to the bands. A layer's band edges are calculated apart, in the same functional on a k-mesh, and lined up by the potential at its inner atoms. They are the bulk material's, and lack a thin layer's confinement, though a monolayer's are those of the lone sheet. A crystal's have r²SCAN's shift from spin–orbit coupling, which nothing else has, and a glass's lie in the tails of its bands. Against 10 measured levels of dangling bonds at Si and SiC under SiO₂, HSE06 was 0.58 eV off on average (28% of the gap). That failed our check, as it did no better between like cases than predicting no change. On Si its +1/0 levels were on average 0.31 eV too low (28%), and its 0/−1 levels 0.13 eV too high (12%). On SiC those of a C adatom over a second-layer C, which may not be the measured centre, were 2.01 eV too high (62%). Against 46 measured levels of main-group defects in bulk crystals, placed in the middle of such stacks' channels, HSE06 gave a value for 43, and was 0.13 eV off on average (7% of the gap). That missed our marks, but beat predicting no change between like cases. Against 24 measured levels of transition metals placed likewise, HSE06 was 0.18 eV off on average (13% of the gap). That passed our check. Against 9 measured levels in insulators, which are less surely assigned, HSE06 gave a value for 7, and was 0.54 eV off on average (8% of the insulator's calculated gap), mostly too low. That missed our marks, but beat predicting no change between like cases. Against 36 measured valence offsets at insulators, HSE06 was 0.73 eV off on average (36% of their size), mostly too low. That missed our marks, but beat predicting no change between like cases. HSE06's isotropic hyperfine couplings were a median of 22% from 9 measured ones. That missed our marks, but beat predicting no change between like cases. On SiO₂ on stretched Si(001): The disorder of so small a cell leaves a built-in field of about 0.5 V/nm in the film, in HSE06, which shifts its levels with depth."}], "members": [{"member": "-1.5%: a vacancy of Si, 2.1 Å into the Si from interface 1, squeezed Si(001) under SiO₂ (at Si95, which was bonded to four Si), from the valence edge of Si", "note": "In charge +1 and 0 the atoms ended in different forms in HSE06 and r²SCAN, so part of their difference is one of structure. A cell of twice the area moves HSE06's energy of charge +2 by +0.25 eV, so the values aren't converged to better than that.", "HSE06": 2.13, "HISS": 2.44, "r²SCAN": 2.1}, {"member": "0%: a vacancy of Si, 2.1 Å into the Si from interface 1, Si(001) under SiO₂ (at Si95, which was bonded to four Si), from the valence edge of Si", "note": "In HSE06's charge +2, +1, 0, −1 and −2 a neighbouring Si has moved into the vacant site and left its own, which makes another defect. In HSE06 these atoms have left their sites in the clean stack, by up to 2.6 Å: in charge +2, +1, 0 and −1, O208. The energies and levels of such a charge include that rearrangement. In HSE06's charge +2, +1, 0 and −1 the defect's rebonding has left Si99 short of a bond, about 4 Å away and 0.9 Å into the Si from interface 1, Si(001) under SiO₂. In charge +1 and −1 an unpaired electron is centred there. In HSE06's charge −2 the defect's rebonding has left Si82 short of a bond, about 5 Å away and 3.3 Å into the Si from interface 1, Si(001) under SiO₂. A carrier on such an atom counts as staying at the defect, but the place given and the model of the images don't follow it there. ", "HSE06": 2.04, "HISS": 2.28, "r²SCAN": 2.01}, {"member": "+1.5%: a vacancy of Si, 2.1 Å into the Si from interface 1, stretched Si(001) under SiO₂ (at Si95, which was bonded to four Si), from the valence edge of Si", "note": "In r²SCAN the search found a lower electronic state for charge −2, whose energy is given without a relaxation of its own. In HSE06's charge +2, +1, 0 and −1 a neighbouring Si has moved into the vacant site and left its own, which makes another defect. In HSE06 these atoms have left their sites in the clean stack, by up to 2.7 Å: in charge +2, +1, 0 and −1, O208. The energies and levels of such a charge include that rearrangement. In HSE06's charge +2, +1, 0 and −1 the defect's rebonding has left Si99 short of a bond, about 4 Å away and 0.9 Å into the Si from interface 1, stretched Si(001) under SiO₂. In charge +1 and −1 an unpaired electron is centred there. A carrier on such an atom counts as staying at the defect, but the place given and the model of the images don't follow it there. ", "HSE06": 2.12, "HISS": 2.35, "r²SCAN": 2.08}], "agreement": {"margin": 0.05, "all methods": {"on_each_member's_sign": {"agree": 3, "disagree": 0}, "on_each_pair's_order": {"agree": 2, "disagree": 0, "too_close_to_tell": 1}}, "HISS against HSE06": {"on_each_member's_sign": {"agree": 3, "disagree": 0}, "on_each_pair's_order": {"agree": 2, "disagree": 0, "too_close_to_tell": 1}, "mean_difference": 0.26, "mean_absolute_difference_as_percent_of_the_mean_size": 12.4, "mean_absolute_difference_in_changes_between_members_as_percent_of_their_mean_size": 88.9}, "r²SCAN against HSE06": {"on_each_member's_sign": {"agree": 3, "disagree": 0}, "on_each_pair's_order": {"agree": 2, "disagree": 0, "too_close_to_tell": 1}, "mean_difference": -0.0333, "mean_absolute_difference_as_percent_of_the_mean_size": 1.6, "mean_absolute_difference_in_changes_between_members_as_percent_of_their_mean_size": 11.1}}}, {"quantity": "the formation energy of charge −1, in eV, with atoms exchanged with their elements and the Fermi level at the valence edge that each member names", "methods_and_checks": [{"for": ["-1.5%: a vacancy of Si, 2.1 Å into the Si from interface 1, squeezed Si(001) under SiO₂ (at Si95, which was bonded to four Si), from the valence edge of Si"], "about": "Plane-wave PAW DFT, with waves that fade out about a cutoff of 510 eV and end at 561, the one k-point (¼, ¼, ¼) and 0.01 eV of Gaussian smearing. The meta-GGA r²SCAN and the screened hybrid HSE06 each relaxed all the atoms, at a fixed lattice. Each cell is a periodic stack of 200 to 350 atoms or so, and a charge's images are corrected for in a model of layered dielectrics. Each charge has the lowest form that a search found near that site with the charge kept at the defect. Where a level lies outside the stack's gap, one of its charges is only metastable, and may lie several eV over a form that gives its carrier to the bands. A layer's band edges are calculated apart, in the same functional on a k-mesh, and lined up by the potential at its inner atoms. They are the bulk material's, and lack a thin layer's confinement, though a monolayer's are those of the lone sheet. A crystal's have r²SCAN's shift from spin–orbit coupling, which nothing else has, and a glass's lie in the tails of its bands. Against 10 measured levels of dangling bonds at Si and SiC under SiO₂, HSE06 was 0.58 eV off on average (28% of the gap). That failed our check, as it did no better between like cases than predicting no change. On Si its +1/0 levels were on average 0.31 eV too low (28%), and its 0/−1 levels 0.13 eV too high (12%). On SiC those of a C adatom over a second-layer C, which may not be the measured centre, were 2.01 eV too high (62%). Against 46 measured levels of main-group defects in bulk crystals, placed in the middle of such stacks' channels, HSE06 gave a value for 43, and was 0.13 eV off on average (7% of the gap). That missed our marks, but beat predicting no change between like cases. Against 24 measured levels of transition metals placed likewise, HSE06 was 0.18 eV off on average (13% of the gap). That passed our check. Against 9 measured levels in insulators, which are less surely assigned, HSE06 gave a value for 7, and was 0.54 eV off on average (8% of the insulator's calculated gap), mostly too low. That missed our marks, but beat predicting no change between like cases. Against 36 measured valence offsets at insulators, HSE06 was 0.73 eV off on average (36% of their size), mostly too low. That missed our marks, but beat predicting no change between like cases. HSE06's isotropic hyperfine couplings were a median of 22% from 9 measured ones. That missed our marks, but beat predicting no change between like cases. On SiO₂ on squeezed Si(001): The disorder of so small a cell leaves a built-in field of about 0.5 V/nm in the film, in HSE06, which shifts its levels with depth."}, {"for": ["0%: a vacancy of Si, 2.1 Å into the Si from interface 1, Si(001) under SiO₂ (at Si95, which was bonded to four Si), from the valence edge of Si"], "about": "Plane-wave PAW DFT, with waves that fade out about a cutoff of 510 eV and end at 561, the one k-point (¼, ¼, ¼) and 0.01 eV of Gaussian smearing. The meta-GGA r²SCAN and the screened hybrid HSE06 each relaxed all the atoms, at a fixed lattice. Each cell is a periodic stack of 200 to 350 atoms or so, and a charge's images are corrected for in a model of layered dielectrics. Each charge has the lowest form that a search found near that site with the charge kept at the defect. Where a level lies outside the stack's gap, one of its charges is only metastable, and may lie several eV over a form that gives its carrier to the bands. A layer's band edges are calculated apart, in the same functional on a k-mesh, and lined up by the potential at its inner atoms. They are the bulk material's, and lack a thin layer's confinement, though a monolayer's are those of the lone sheet. A crystal's have r²SCAN's shift from spin–orbit coupling, which nothing else has, and a glass's lie in the tails of its bands. Against 10 measured levels of dangling bonds at Si and SiC under SiO₂, HSE06 was 0.58 eV off on average (28% of the gap). That failed our check, as it did no better between like cases than predicting no change. On Si its +1/0 levels were on average 0.31 eV too low (28%), and its 0/−1 levels 0.13 eV too high (12%). On SiC those of a C adatom over a second-layer C, which may not be the measured centre, were 2.01 eV too high (62%). Against 46 measured levels of main-group defects in bulk crystals, placed in the middle of such stacks' channels, HSE06 gave a value for 43, and was 0.13 eV off on average (7% of the gap). That missed our marks, but beat predicting no change between like cases. Against 24 measured levels of transition metals placed likewise, HSE06 was 0.18 eV off on average (13% of the gap). That passed our check. Against 9 measured levels in insulators, which are less surely assigned, HSE06 gave a value for 7, and was 0.54 eV off on average (8% of the insulator's calculated gap), mostly too low. That missed our marks, but beat predicting no change between like cases. Against 36 measured valence offsets at insulators, HSE06 was 0.73 eV off on average (36% of their size), mostly too low. That missed our marks, but beat predicting no change between like cases. HSE06's isotropic hyperfine couplings were a median of 22% from 9 measured ones. That missed our marks, but beat predicting no change between like cases. On SiO₂ on Si(001) (model 3): The disorder of so small a cell leaves a built-in field of about 0.5 V/nm in the film, in HSE06, which shifts its levels with depth."}, {"for": ["+1.5%: a vacancy of Si, 2.1 Å into the Si from interface 1, stretched Si(001) under SiO₂ (at Si95, which was bonded to four Si), from the valence edge of Si"], "about": "Plane-wave PAW DFT, with waves that fade out about a cutoff of 510 eV and end at 561, the one k-point (¼, ¼, ¼) and 0.01 eV of Gaussian smearing. The meta-GGA r²SCAN and the screened hybrid HSE06 each relaxed all the atoms, at a fixed lattice. Each cell is a periodic stack of 200 to 350 atoms or so, and a charge's images are corrected for in a model of layered dielectrics. Each charge has the lowest form that a search found near that site with the charge kept at the defect. Where a level lies outside the stack's gap, one of its charges is only metastable, and may lie several eV over a form that gives its carrier to the bands. A layer's band edges are calculated apart, in the same functional on a k-mesh, and lined up by the potential at its inner atoms. They are the bulk material's, and lack a thin layer's confinement, though a monolayer's are those of the lone sheet. A crystal's have r²SCAN's shift from spin–orbit coupling, which nothing else has, and a glass's lie in the tails of its bands. Against 10 measured levels of dangling bonds at Si and SiC under SiO₂, HSE06 was 0.58 eV off on average (28% of the gap). That failed our check, as it did no better between like cases than predicting no change. On Si its +1/0 levels were on average 0.31 eV too low (28%), and its 0/−1 levels 0.13 eV too high (12%). On SiC those of a C adatom over a second-layer C, which may not be the measured centre, were 2.01 eV too high (62%). Against 46 measured levels of main-group defects in bulk crystals, placed in the middle of such stacks' channels, HSE06 gave a value for 43, and was 0.13 eV off on average (7% of the gap). That missed our marks, but beat predicting no change between like cases. Against 24 measured levels of transition metals placed likewise, HSE06 was 0.18 eV off on average (13% of the gap). That passed our check. Against 9 measured levels in insulators, which are less surely assigned, HSE06 gave a value for 7, and was 0.54 eV off on average (8% of the insulator's calculated gap), mostly too low. That missed our marks, but beat predicting no change between like cases. Against 36 measured valence offsets at insulators, HSE06 was 0.73 eV off on average (36% of their size), mostly too low. That missed our marks, but beat predicting no change between like cases. HSE06's isotropic hyperfine couplings were a median of 22% from 9 measured ones. That missed our marks, but beat predicting no change between like cases. On SiO₂ on stretched Si(001): The disorder of so small a cell leaves a built-in field of about 0.5 V/nm in the film, in HSE06, which shifts its levels with depth."}], "members": [{"member": "-1.5%: a vacancy of Si, 2.1 Å into the Si from interface 1, squeezed Si(001) under SiO₂ (at Si95, which was bonded to four Si), from the valence edge of Si", "note": "In charge +1 and 0 the atoms ended in different forms in HSE06 and r²SCAN, so part of their difference is one of structure. A cell of twice the area moves HSE06's energy of charge +2 by +0.25 eV, so the values aren't converged to better than that.", "HSE06": 2.75, "HISS": 3.33, "r²SCAN": 2.36}, {"member": "0%: a vacancy of Si, 2.1 Å into the Si from interface 1, Si(001) under SiO₂ (at Si95, which was bonded to four Si), from the valence edge of Si", "note": "In HSE06's charge +2, +1, 0, −1 and −2 a neighbouring Si has moved into the vacant site and left its own, which makes another defect. In HSE06 these atoms have left their sites in the clean stack, by up to 2.6 Å: in charge +2, +1, 0 and −1, O208. The energies and levels of such a charge include that rearrangement. In HSE06's charge +2, +1, 0 and −1 the defect's rebonding has left Si99 short of a bond, about 4 Å away and 0.9 Å into the Si from interface 1, Si(001) under SiO₂. In charge +1 and −1 an unpaired electron is centred there. In HSE06's charge −2 the defect's rebonding has left Si82 short of a bond, about 5 Å away and 3.3 Å into the Si from interface 1, Si(001) under SiO₂. A carrier on such an atom counts as staying at the defect, but the place given and the model of the images don't follow it there. ", "HSE06": 2.77, "HISS": 3.17, "r²SCAN": 2.45}, {"member": "+1.5%: a vacancy of Si, 2.1 Å into the Si from interface 1, stretched Si(001) under SiO₂ (at Si95, which was bonded to four Si), from the valence edge of Si", "note": "In r²SCAN the search found a lower electronic state for charge −2, whose energy is given without a relaxation of its own. In HSE06's charge +2, +1, 0 and −1 a neighbouring Si has moved into the vacant site and left its own, which makes another defect. In HSE06 these atoms have left their sites in the clean stack, by up to 2.7 Å: in charge +2, +1, 0 and −1, O208. The energies and levels of such a charge include that rearrangement. In HSE06's charge +2, +1, 0 and −1 the defect's rebonding has left Si99 short of a bond, about 4 Å away and 0.9 Å into the Si from interface 1, stretched Si(001) under SiO₂. In charge +1 and −1 an unpaired electron is centred there. A carrier on such an atom counts as staying at the defect, but the place given and the model of the images don't follow it there. ", "HSE06": 2.74, "HISS": 3.13, "r²SCAN": 2.42}], "agreement": {"margin": 0.05, "all methods": {"on_each_member's_sign": {"agree": 3, "disagree": 0}, "on_each_pair's_order": {"agree": 0, "disagree": 2, "too_close_to_tell": 1}}, "HISS against HSE06": {"on_each_member's_sign": {"agree": 3, "disagree": 0}, "on_each_pair's_order": {"agree": 0, "disagree": 0, "too_close_to_tell": 3}, "mean_difference": 0.457, "mean_absolute_difference_as_percent_of_the_mean_size": 16.6, "mean_absolute_difference_in_changes_between_members_as_percent_of_their_mean_size": null}, "r²SCAN against HSE06": {"on_each_member's_sign": {"agree": 3, "disagree": 0}, "on_each_pair's_order": {"agree": 0, "disagree": 0, "too_close_to_tell": 3}, "mean_difference": -0.343, "mean_absolute_difference_as_percent_of_the_mean_size": 12.5, "mean_absolute_difference_in_changes_between_members_as_percent_of_their_mean_size": null}}}, {"quantity": "the formation energy of charge −2, in eV, with atoms exchanged with their elements and the Fermi level at the valence edge that each member names", "methods_and_checks": [{"for": ["-1.5%: a vacancy of Si, 2.1 Å into the Si from interface 1, squeezed Si(001) under SiO₂ (at Si95, which was bonded to four Si), from the valence edge of Si"], "about": "Plane-wave PAW DFT, with waves that fade out about a cutoff of 510 eV and end at 561, the one k-point (¼, ¼, ¼) and 0.01 eV of Gaussian smearing. The meta-GGA r²SCAN and the screened hybrid HSE06 each relaxed all the atoms, at a fixed lattice. Each cell is a periodic stack of 200 to 350 atoms or so, and a charge's images are corrected for in a model of layered dielectrics. Each charge has the lowest form that a search found near that site with the charge kept at the defect. Where a level lies outside the stack's gap, one of its charges is only metastable, and may lie several eV over a form that gives its carrier to the bands. A layer's band edges are calculated apart, in the same functional on a k-mesh, and lined up by the potential at its inner atoms. They are the bulk material's, and lack a thin layer's confinement, though a monolayer's are those of the lone sheet. A crystal's have r²SCAN's shift from spin–orbit coupling, which nothing else has, and a glass's lie in the tails of its bands. Against 10 measured levels of dangling bonds at Si and SiC under SiO₂, HSE06 was 0.58 eV off on average (28% of the gap). That failed our check, as it did no better between like cases than predicting no change. On Si its +1/0 levels were on average 0.31 eV too low (28%), and its 0/−1 levels 0.13 eV too high (12%). On SiC those of a C adatom over a second-layer C, which may not be the measured centre, were 2.01 eV too high (62%). Against 46 measured levels of main-group defects in bulk crystals, placed in the middle of such stacks' channels, HSE06 gave a value for 43, and was 0.13 eV off on average (7% of the gap). That missed our marks, but beat predicting no change between like cases. Against 24 measured levels of transition metals placed likewise, HSE06 was 0.18 eV off on average (13% of the gap). That passed our check. Against 9 measured levels in insulators, which are less surely assigned, HSE06 gave a value for 7, and was 0.54 eV off on average (8% of the insulator's calculated gap), mostly too low. That missed our marks, but beat predicting no change between like cases. Against 36 measured valence offsets at insulators, HSE06 was 0.73 eV off on average (36% of their size), mostly too low. That missed our marks, but beat predicting no change between like cases. HSE06's isotropic hyperfine couplings were a median of 22% from 9 measured ones. That missed our marks, but beat predicting no change between like cases. On SiO₂ on squeezed Si(001): The disorder of so small a cell leaves a built-in field of about 0.5 V/nm in the film, in HSE06, which shifts its levels with depth."}, {"for": ["0%: a vacancy of Si, 2.1 Å into the Si from interface 1, Si(001) under SiO₂ (at Si95, which was bonded to four Si), from the valence edge of Si"], "about": "Plane-wave PAW DFT, with waves that fade out about a cutoff of 510 eV and end at 561, the one k-point (¼, ¼, ¼) and 0.01 eV of Gaussian smearing. The meta-GGA r²SCAN and the screened hybrid HSE06 each relaxed all the atoms, at a fixed lattice. Each cell is a periodic stack of 200 to 350 atoms or so, and a charge's images are corrected for in a model of layered dielectrics. Each charge has the lowest form that a search found near that site with the charge kept at the defect. Where a level lies outside the stack's gap, one of its charges is only metastable, and may lie several eV over a form that gives its carrier to the bands. A layer's band edges are calculated apart, in the same functional on a k-mesh, and lined up by the potential at its inner atoms. They are the bulk material's, and lack a thin layer's confinement, though a monolayer's are those of the lone sheet. A crystal's have r²SCAN's shift from spin–orbit coupling, which nothing else has, and a glass's lie in the tails of its bands. Against 10 measured levels of dangling bonds at Si and SiC under SiO₂, HSE06 was 0.58 eV off on average (28% of the gap). That failed our check, as it did no better between like cases than predicting no change. On Si its +1/0 levels were on average 0.31 eV too low (28%), and its 0/−1 levels 0.13 eV too high (12%). On SiC those of a C adatom over a second-layer C, which may not be the measured centre, were 2.01 eV too high (62%). Against 46 measured levels of main-group defects in bulk crystals, placed in the middle of such stacks' channels, HSE06 gave a value for 43, and was 0.13 eV off on average (7% of the gap). That missed our marks, but beat predicting no change between like cases. Against 24 measured levels of transition metals placed likewise, HSE06 was 0.18 eV off on average (13% of the gap). That passed our check. Against 9 measured levels in insulators, which are less surely assigned, HSE06 gave a value for 7, and was 0.54 eV off on average (8% of the insulator's calculated gap), mostly too low. That missed our marks, but beat predicting no change between like cases. Against 36 measured valence offsets at insulators, HSE06 was 0.73 eV off on average (36% of their size), mostly too low. That missed our marks, but beat predicting no change between like cases. HSE06's isotropic hyperfine couplings were a median of 22% from 9 measured ones. That missed our marks, but beat predicting no change between like cases. On SiO₂ on Si(001) (model 3): The disorder of so small a cell leaves a built-in field of about 0.5 V/nm in the film, in HSE06, which shifts its levels with depth."}], "members": [{"member": "-1.5%: a vacancy of Si, 2.1 Å into the Si from interface 1, squeezed Si(001) under SiO₂ (at Si95, which was bonded to four Si), from the valence edge of Si", "note": "In charge +1 and 0 the atoms ended in different forms in HSE06 and r²SCAN, so part of their difference is one of structure. A cell of twice the area moves HSE06's energy of charge +2 by +0.25 eV, so the values aren't converged to better than that.", "HSE06": 3.69, "HISS": 4.62, "r²SCAN": 3.08}, {"member": "0%: a vacancy of Si, 2.1 Å into the Si from interface 1, Si(001) under SiO₂ (at Si95, which was bonded to four Si), from the valence edge of Si", "note": "In HSE06's charge +2, +1, 0, −1 and −2 a neighbouring Si has moved into the vacant site and left its own, which makes another defect. In HSE06 these atoms have left their sites in the clean stack, by up to 2.6 Å: in charge +2, +1, 0 and −1, O208. The energies and levels of such a charge include that rearrangement. In HSE06's charge +2, +1, 0 and −1 the defect's rebonding has left Si99 short of a bond, about 4 Å away and 0.9 Å into the Si from interface 1, Si(001) under SiO₂. In charge +1 and −1 an unpaired electron is centred there. In HSE06's charge −2 the defect's rebonding has left Si82 short of a bond, about 5 Å away and 3.3 Å into the Si from interface 1, Si(001) under SiO₂. A carrier on such an atom counts as staying at the defect, but the place given and the model of the images don't follow it there. ", "HSE06": 4.22, "HISS": 5.14, "r²SCAN": 3.63}], "agreement": {"margin": 0.05, "all methods": {"on_each_member's_sign": {"agree": 2, "disagree": 0}, "on_each_pair's_order": {"agree": 1, "disagree": 0}}, "HISS against HSE06": {"on_each_member's_sign": {"agree": 2, "disagree": 0}, "on_each_pair's_order": {"agree": 1, "disagree": 0}, "mean_difference": 0.925, "mean_absolute_difference_as_percent_of_the_mean_size": 23.4, "mean_absolute_difference_in_changes_between_members_as_percent_of_their_mean_size": 1.9}, "r²SCAN against HSE06": {"on_each_member's_sign": {"agree": 2, "disagree": 0}, "on_each_pair's_order": {"agree": 1, "disagree": 0}, "mean_difference": -0.6, "mean_absolute_difference_as_percent_of_the_mean_size": 15.2, "mean_absolute_difference_in_changes_between_members_as_percent_of_their_mean_size": 3.8}}}]}